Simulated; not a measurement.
{"formula": "Y2B3C2", "space_group": "Cmmm", "property": "pair of antisites", "of": {"defect": "B and Y on each other's sites", "ends_as": "another defect, in which an exchanged atom lies far from the site that it was given", "charge": 0}, "method": {"name": "r²SCAN supercell, relaxed in a fixed cell", "program": "dft", "known_error": "It wasn't checked against measurement; in our tests larger cells changed it by up to 0.52 eV, and may change it by more where the two atoms aren't neighbours or leave their sites."}, "notes": ["Two nearby atoms of unlike elements, from among B and Y, were exchanged in a supercell of 63 atoms that repeats every 9.3 Å, and all atoms were relaxed in the fixed cell.", "An element's sites are numbered in the order in which the structure lists them."], "structure": {"cell": {"a": 3.395, "b": 13.7, "c": 3.643}, "sites": [["Y", "4i", 0, 0.1361, 0], ["B", "2c", 0.5, 0, 0.5], ["B", "4j", 0, 0.2829, 0.5], ["C", "4j", 0, 0.3953, 0.5]], "relaxed_in": "r²SCAN", "starting_structure": "a measured one from the Crystallography Open Database"}, "values": {"energy_to_exchange_two_nearby_atoms_eV": 8.83}, "ground_state": {"method": "r²SCAN", "program": "dft", "energy_above_hull_meV_per_atom": 3, "magnetic_order": "none"}, "notes_on_the_results": {"notes": ["The cheapest pair that stays exchanged is B1–Y (5.31 Å), whose exchange takes 8.83 eV.", "The exchanged B ends 1.2 Å from the site that it was given, so the energy is that of what the swap turns into, and not of a plain pair of antisites. The distances that shorten by 0.4 Å or more, to under 3.6 Å, are 1 C–Y from 3.99 to 2.54 Å, 1 B–Y from 3.55 to 2.63 Å, 1 B–C from 2.53 to 1.60 Å, 2 B–B from 2.72 to 1.74 Å, 1 B–Y from 3.39 to 2.85 Å, 1 B–C from 2.97 to 1.67 Å and 17 more, which may include new bonds. In all, 2 B and 1 C move by 1.2 to 1.7 Å.", "A learned potential (PET-OMat) gave DFT its first guesses. It also pushed the atoms around this pair to look for other minima, and the lowest that it reached in that way led DFT to a higher form. Also relaxed: another B1–Y (5.31 Å), at the same energy; B1–Y (5.31 Å) from a pushed guess, 0.46 eV higher; B2–Y (4.35 Å), 1.13 eV higher. Part of that comparison is only on the relaxation's coarser k-points. B2–Y (2.73 Å), B2–Y (2.71 Å) and B1–Y (3.11 Å) don't count, since on relaxing one of the two atoms goes back to its own site. But the exchange of B2–Y (2.71 Å) then leaves another defect, with an atom of B 1.8 Å from the nearest B site. That takes only about 4.3 eV, on the relaxation's k-points and with no further check, so the crystal may disorder more easily than its swap suggests. A further pair was relaxed only with that potential, which puts B1–Y (6.02 Å) higher, though it can misrank them."]}, "run_times": {"this_property": ["The learned potential PET-OMat, relaxations of a supercell with an antisite pair, 2 runs (63 atoms): 50 s (3 defect positions) and 95 s (4 defect positions) on 16 vCPUs (AMD EPYC).", "r²SCAN relaxation in a fixed cell, 8 runs (63 atoms, 3×3×3 k-mesh): from 41 s (5 steps) to 1.8 min (21 steps) on 16 vCPUs (AMD EPYC), summing to 9.2 min.", "r²SCAN single point, 3 runs: from 19 s (7 atoms, 1,800 k-points) to 2.6 min (63 atoms, 200 k-points) on 16 vCPUs (AMD EPYC), summing to 5.3 min.", "r²SCAN single point (7 atoms, 243 k-points): 13 s on 4 vCPUs (AMD EPYC).", "Together these used 4.5 vCPU-hours.", "Its runs, timed or not, include those on the perfect crystal."]}}